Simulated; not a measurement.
{"formula": "BiAsSe3", "space_group": "P2_1/m", "property": "phonon spectrum", "method": {"name": "harmonic phonons by finite displacements in r²SCAN+rVV10", "program": "Our DFT code for the forces and phonopy 4.13 for the interpolation, with our own scripts for the force constants and sums", "known_error": "In our tests of r²SCAN, 11 of 136 crystals with a measured structure had an imaginary mode, and in 7 crystals whose lowest mode was at 20i to 73i cm⁻¹, VASP's lay within 9 cm⁻¹ of it."}, "notes": ["The force constants are from frozen waves at 8 distinct wavevectors, on a superlattice that is at least 7 Å across.", "The LO–TO splitting is from Born charges and ε∞ found by perturbation theory in our DFT code with r²SCAN.", "The optical frequencies at Γ are without the shift of the longitudinal modes.", "The zone's boundary is listed only where a wave doubles the cell.", "The dispersion's lines are in the reciprocal axes of the conventional cell, and run from Γ up to the wave that doubles the primitive cell. A point with * is interpolated, which is least sure for the lowest branches, and can make a real mode imaginary. At ζ = 0 the longitudinal modes have their shift for that direction. On a superlattice under 10 Å across, a low mode with * can be off by half or more, as one was in our test of HfVGe.", "A negative frequency is an imaginary one.", "Wavevectors q are in the reciprocal axes of the conventional cell.", "The vibrations are calculated without spin–orbit coupling, which can shift them with such heavy atoms.", "The remaining notes are on the crystal's structure and ground state.", "The ground state's two gaps alone don't show whether spin–orbit coupling has inverted the bands.", "Without spin–orbit coupling, the gap in r²SCAN+rVV10 of a compound of Pb, Bi or Po can be far wider than the real one, as it is in PbTe and Bi₂Te₃.", "With spin–orbit coupling a gap in r²SCAN+rVV10 is usually too narrow, unless the bands are inverted, so it needn't be nearer the real one than the gap without."], "caution": "Some of these results are doubtful; see the notes after them.", "structure": {"cell": {"a": 6.305, "b": 3.93, "c": 10.842, "beta": 96.2}, "sites": [["Bi", "2e", 0.1861, 0.25, 0.1335], ["As", "2e", 0.2596, 0.25, 0.4812], ["Se", "2e", 0.577, 0.25, 0.3692], ["Se", "2e", 0.7568, 0.25, 0.055], ["Se", "2e", 0.9303, 0.25, 0.6738]], "relaxed_in": "r²SCAN+rVV10", "starting_structure": "a calculated one from the Alexandria database"}, "values": {"has_imaginary_modes": true, "most_imaginary_frequency_cm-1": -88, "most_imaginary_at": "q = (1/2, 0, 1/2)", "highest_frequency_cm-1": 252, "optical_frequencies_at_gamma_cm-1": [-71, -18, 34, 39, 43, 49, 52, 77, 91, 91, 106, 110, 117, 119, 121, 127, 138, 140, 142, 157, 161, 166, 168, 178, 195, 233, 246], "highest_longitudinal_frequency_at_gamma_cm-1": 252, "frequencies_at_zone_boundary_cm-1": {"q = (1/2, 0, 1/2)": [-88, -20, 18, 24, 28, 34, 40, 45, 50, 73, 79, 90, 95, 97, 104, 113, 117, 121, 121, 140, 141, 142, 158, 159, 172, 182, 190, 198, 230, 241], "q = (1/2, 0, 0)": [-68, -40, 27, 29, 29, 41, 41, 49, 52, 71, 85, 88, 89, 103, 107, 113, 116, 121, 131, 140, 142, 148, 148, 163, 169, 180, 188, 198, 230, 244], "q = (0, 1/2, 0)": [-61, -61, 37, 37, 47, 47, 74, 74, 80, 80, 88, 88, 98, 98, 106, 106, 128, 128, 137, 137, 141, 141, 147, 147, 165, 165, 174, 174, 228, 228], "q = (0, 1/2, 1/2)": [-59, -59, 38, 38, 47, 47, 76, 76, 80, 80, 89, 89, 98, 98, 113, 113, 124, 124, 131, 131, 148, 148, 149, 149, 159, 159, 174, 174, 229, 229], "q = (0, 0, 1/2)": [-55, -50, 21, 22, 26, 39, 40, 41, 50, 59, 88, 89, 93, 105, 113, 116, 121, 128, 138, 142, 149, 150, 152, 165, 169, 176, 178, 198, 233, 249], "q = (1/2, 1/2, 1/2)": [-49, -49, 33, 33, 46, 46, 74, 74, 82, 82, 87, 87, 99, 99, 113, 113, 127, 127, 136, 136, 140, 140, 143, 143, 163, 163, 175, 175, 236, 236], "q = (1/2, 1/2, 0)": [-47, -47, 32, 32, 49, 49, 73, 73, 82, 82, 84, 84, 107, 107, 116, 116, 122, 122, 132, 132, 140, 140, 148, 148, 160, 160, 175, 175, 236, 236]}, "dispersion_cm-1": {"(ζ, 0, 0)": {"ζ = 0": [-71, -18, 0, 0, 0, 34, 40, 43, 49, 73, 77, 91, 91, 106, 110, 117, 121, 125, 129, 138, 140, 142, 157, 161, 168, 172, 178, 209, 233, 249], "ζ = 1/4*": [-70, -30, 17, 20, 26, 37, 43, 45, 49, 64, 84, 88, 94, 104, 111, 114, 117, 123, 130, 139, 142, 142, 157, 159, 172, 175, 181, 207, 232, 246], "ζ = 1/2": [-68, -40, 27, 29, 29, 41, 41, 49, 52, 71, 85, 88, 89, 103, 107, 113, 116, 121, 131, 140, 142, 148, 148, 163, 169, 180, 188, 198, 230, 244]}, "(0, ζ, 0)": {"ζ = 0": [-18, 0, 0, 0, 31, 34, 39, 49, 52, 77, 91, 91, 106, 109, 117, 119, 121, 127, 137, 140, 142, 157, 161, 167, 168, 171, 178, 195, 233, 246], "ζ = 1/4*": [11, 22, 27, 47, 50, 60, 67, 76, 76, 82, 96, 101, 108, 109, 119, 120, 124, 125, 126, 131, 131, 137, 148, 151, 164, 171, 177, 184, 228, 233], "ζ = 11/24*": [-62, -55, 36, 38, 43, 51, 73, 75, 80, 83, 86, 91, 95, 99, 105, 109, 128, 128, 136, 138, 141, 141, 146, 147, 163, 166, 172, 177, 228, 229], "ζ = 1/2": [-61, -61, 37, 37, 47, 47, 74, 74, 80, 80, 88, 88, 98, 98, 106, 106, 128, 128, 137, 137, 141, 141, 147, 147, 165, 165, 174, 174, 228, 228]}, "(0, 0, ζ)": {"ζ = 0": [-71, -18, 0, 0, 0, 34, 42, 43, 49, 77, 85, 91, 91, 106, 110, 117, 121, 125, 138, 140, 142, 148, 161, 166, 168, 174, 178, 198, 233, 248], "ζ = 1/4*": [-65, -34, 11, 16, 22, 30, 43, 44, 47, 69, 88, 89, 92, 106, 112, 117, 120, 127, 138, 142, 142, 149, 158, 166, 168, 175, 178, 198, 233, 249], "ζ = 1/2": [-55, -50, 21, 22, 26, 39, 40, 41, 50, 59, 88, 89, 93, 105, 113, 116, 121, 128, 138, 142, 149, 150, 152, 165, 169, 176, 178, 198, 233, 249]}}, "density_of_states": {"bin_width_cm-1": 20, "percent_of_modes": [2, 8, 9, 8, 10, 13, 16, 10, 10, 2, 0, 5, 1], "percent_imaginary": 3.9}, "mean_frequency_cm-1": null, "zero_point_energy_meV_per_atom": null, "vibrational_entropy_J_per_K_mol_atoms": null, "isochoric_heat_capacity_J_per_K_mol_atoms": null}, "ground_state": {"method": "r²SCAN+rVV10", "program": "our DFT code", "energy_above_hull_meV_per_atom": 66, "magnetic_order": "none"}, "notes_on_the_results": {"notes": ["There are imaginary modes at 8 of the 8 wavevectors that were calculated. The lowest calculated mode is 88i cm⁻¹ at q = (1/2, 0, 1/2). It has 57% of its kinetic energy on As and 42% on Se, and moves the atoms mostly along b. As moves furthest. So the crystal would distort at 0 K, unless zero-point motion prevents it. Heat can make such a structure stable, which harmonic phonons can't show.", "The sums over the modes don't count as values, since they need every mode to be real. With every imaginary mode, which is 3.9% of all, taken as a real one of the same size, the sums over the zone give a mean frequency of 113 cm⁻¹, a zero-point energy of 20.9 meV per atom, and at 298 K an entropy of 44.8 and a heat capacity of 24.2 J/(K·mol of atoms). The lowest gap in the spectrum runs from 211 to 228 cm⁻¹."]}, "run_times": {"this_property": ["Our DFT code, r²SCAN+rVV10 single point, 83 runs: from 13 s (10 atoms, 240 k-points) to 73 s (20 atoms, 120 k-points) on 16 vCPUs (AMD EPYC), summing to 69 min.", "Our DFT code, r²SCAN DFPT permittivity and Born charges with their ground state (10 atoms, 80 k-points, 576-point k-mesh for the density and further k-points of its own for the field's response): 3.6 min on 16 vCPUs (AMD EPYC).", "phonopy, phonon spectrum and thermal properties from given force constants (10 atoms): 3 s on 4 vCPUs (AMD EPYC).", "phonopy, phonon density of states from given force constants (10 atoms): 2 s on 4 vCPUs (AMD EPYC).", "phonopy, phonon dispersion from given force constants (10 atoms): 1 s on 4 vCPUs (AMD EPYC).", "Together these used 19 vCPU-hours."]}}